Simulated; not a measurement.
{"formula": "YSc(BO3)2", "space_group": "R-3", "property": "dielectric response", "method": {"name": "r²SCAN perturbation theory, at 0 K", "program": "dft", "known_error": "In our tests against measurements, in r²SCAN, electronic permittivities under 5, in transition metals' compounds, were typically 10% off (4 crystals), and static ones under 20 were 4% off (85, mostly measured at room temperature)."}, "notes": ["The indices and the reflectance, at normal incidence, hold well below the gap and above the vibrations, and the polarisability is by Clausius and Mossotti's relation. A single permittivity is a mean over directions, and the single index and the reflectance follow from the mean electronic permittivity. The principal indices are listed lowest first, and the birefringence is their spread.", "Tensors have x along a and y in the plane of a and b, and a Born tensor is that of the atom at its site's listed position, with a row for each direction of the field.", "The listed frequencies are harmonic, at Γ and transverse, with each degenerate set given once. Stability away from Γ wasn't calculated.", "The remaining notes are on the crystal's structure and ground state.", "The gap in r²SCAN is typically 20 to 30% too narrow, by our tests."], "values": {"static_permittivity": 12.8, "electronic_permittivity": 3.39, "ionic_permittivity": 9.4, "refractive_index": 1.84, "principal_refractive_indices": [1.784, 1.87, 1.87], "birefringence": 0.086, "reflectance_below_the_gap": 0.088, "electronic_polarisability_Å3_per_formula_unit": 11.6, "static_permittivity_tensor": [[13.5, 0, 0], [0, 13.5, 0], [0, 0, 11.4]], "electronic_permittivity_tensor": [[3.5, 0, 0], [0, 3.5, 0], [0, 0, 3.18]], "born_charges_e": [{"site": "Y", "mean": 4.0, "tensor": [[3.91, 0.04, 0], [-0.04, 3.91, 0], [0, 0, 4.18]]}, {"site": "Sc", "mean": 3.93, "tensor": [[3.94, -0.15, 0], [0.15, 3.94, 0], [0, 0, 3.91]]}, {"site": "B", "mean": 2.26, "tensor": [[3.01, 0.07, 0], [-0.07, 3.01, 0], [0, 0, 0.75]]}, {"site": "O", "mean": -2.08, "tensor": [[-1.99, 0.3, 0.47], [0.32, -2.64, 0.35], [0.48, 0.3, -1.6]]}], "infrared_active_frequencies_cm-1": [135, 175, 243, 312, 331, 356, 622, 720, 937, 1217], "permittivity_that_each_adds": [2.67, 1.56, 0.34, 0.3, 2.98, 0.71, 0.07, 0.17, 0.0, 0.6], "other_optical_frequencies_cm-1": [222, 276, 379, 460, 630, 751, 941, 1241], "highest_polar_longitudinal_frequency_cm-1": 1380}, "structure": {"cell": {"a": 4.869, "c": 15.94}, "sites": [["Y", "3a", 0, 0, 0], ["Sc", "3b", 0, 0, 0.5], ["B", "6c", 0, 0, 0.245], ["O", "18f", 0.0194, 0.292, 0.2463]], "relaxed_in": "r²SCAN", "starting_structure": "a calculated one from the Materials Project"}, "ground_state": {"method": "r²SCAN", "program": "dft", "energy_above_hull_meV_per_atom": 11, "magnetic_order": "none"}, "notes_on_the_results": {"notes": ["Of the 9.40 that the ions add to the mean permittivity, 2.98 comes from the vibration at 331 cm⁻¹ (kinetic energy 53% O and 39% Sc), 2.67 from that at 135 cm⁻¹ (53% O and 37% Y) and 1.56 from that at 175 cm⁻¹ (65% O and 30% Y). The polar vibrations' mean frequency, weighted by what each adds and taken over inverse squares, is 198 cm⁻¹.", "The lowest optical vibration's kinetic energy is 53% O and 37% Y, and the highest one's 75% B and 25% O.", "The structure's symmetry forbids piezoelectricity."]}, "run_times": {"this_property": ["r²SCAN DFPT Γ-point phonons, permittivity and Born charges with their ground state (10 atoms, 98 k-points, further k-points of its own for the field's response): 10 s on 16 vCPUs (AMD EPYC)."]}}